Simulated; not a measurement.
{"formula": "Cs2PdPt2S4", "space_group": "Fmmm", "property": "relaxed structure and formation energy", "method": {"name": "r²SCAN+rVV10", "program": "our DFT code"}, "notes": ["A learned potential took the relaxation's first steps, and DFT finished it. No distortion of lower symmetry was looked for, except any that an order of spins or orbitals brings, so the crystal may be unstable against one.", "The values with spin–orbit coupling rest on a further run, with no atom moved. All the others leave it out. In our tests on six compounds, our DFT code and VASP differed by 0.01 eV per atom on average in the coupling's effect on the formation energy.", "The hull is built from a list of measured and predicted phases of these elements, in the same method. Most of those were relaxed by a learned potential and then loosely by DFT, which in a few left the potential's cell as it was.", "In our tests the cohesive energies of 22 transition metals missed by 0.4 eV per atom on average, and a compound carries its elements' errors in proportion.", "The formation energy is relative to bcc Cs, fcc Pd (ferromagnetic in r²SCAN+rVV10, unlike the real metal; the moments lower that metal by about 10 meV per Pd atom), fcc Pt and orthorhombic S₈.", "Our list of phases has no other structure of this formula, so none was compared.", "The gap in r²SCAN+rVV10 is typically 20 to 30% too narrow, by our tests."], "values": {"formation_energy_eV_per_atom": -0.889, "energy_above_hull_meV_per_atom": 0, "cohesive_energy_eV_per_atom": 4.28, "band_gap_eV": 1.15, "gap_is_direct": true, "least_direct_gap_eV": 1.15, "density_g_per_cm3": 6.29, "volume_Å3_per_atom": 26.14, "magnetic_order": "none", "formation_energy_with_spin_orbit_eV_per_atom": -0.877, "band_gap_with_spin_orbit_eV": 1.1, "least_direct_gap_with_spin_orbit_eV": 1.1, "dimensions_of_bonding": 3, "is_polar": false, "nearest_neighbours_Å": {"Pt–S": 2.35, "Pd–S": 2.37, "Cs–S": 3.57}, "neighbours": {"Cs": "8 S (2 at 3.57, 2 at 3.66 and 4 at 3.77 Å)", "Pd": "4 S at 2.37 Å [PdS₄ square, angles 78 to 102°]", "Pt": "4 S at 2.35 Å [PtS₄ square, angles 79 to 101°]", "S": "2 Pt at 2.35 Å, 1 Pd at 2.37 Å and 4 Cs (1 at 3.57, 1 at 3.66 and 2 at 3.77 Å)"}, "shortest_distances_of_other_pairs_Å": {"Pd–Pt": 3.12, "Pt–Pt": 3.22, "Cs–Pt": 3.8, "Cs–Pd": 3.88}, "lowest_mixture_of_other_formulas": [{"formula": "Cs2Pt3S4", "space_group": "Fmmm", "share_of_atoms": 0.667, "formation_energy_eV_per_atom": -0.877, "structure_is_from": "the Materials Project"}, {"formula": "Cs2Pd3S4", "space_group": "Fmmm", "share_of_atoms": 0.333, "formation_energy_eV_per_atom": -0.896, "structure_is_from": "the Materials Project"}], "energy_above_that_mixture_meV_per_atom": -6}, "structure": {"cell": {"a": 6.45, "b": 10.682, "c": 13.657}, "sites": [["Cs", "8i", 0, 0, 0.3414], ["Pd", "4a", 0, 0, 0], ["Pt", "8e", 0.25, 0.25, 0], ["S", "16m", 0, 0.1716, 0.1095]], "relaxed_in": "r²SCAN+rVV10", "before_relaxation": {"source": "a calculated one from the Open Quantum Materials Database", "space_group": "Fmmm", "cell": {"a": 6.579, "b": 10.815, "c": 14.127}, "sites": [["Cs", "8i", 0, 0, 0.3432], ["Pd", "4a", 0, 0, 0], ["Pt", "8e", 0.25, 0.25, 0], ["S", "16m", 0, 0.1722, 0.1053]]}}, "notes_on_the_results": {"notes": ["Through its 4 S, Pd shares edges with 4 Pt. Through its 4 S, Pt shares edges with 2 Pd and 2 Pt. That count leaves out Cs.", "The relaxed crystal is itself among the listed phases, one from OQMD.", "No moments survive from a start with parallel spins.", "The band gap is direct, at the zone-boundary point k = (0, 1, 1). Here k is in the reciprocal axes of the conventional cell."], "on_the_method": {"known_error": "On compounds with a large volume per atom in our tests, it missed measured formation enthalpies by 0.06 eV per atom and volumes by 1.7% on average. Its competing phases and elements may have used any of our builds. Put on one zero, their energies agreed within 0.13 meV per atom in nine of ten, but about one magnetic run in fifty ended in another state."}}, "run_times": {"relaxation_and_ground_state": ["The learned potential PET-MAD, first guess at the structure, which DFT may not use (9 atoms): 12 s on 4 vCPUs (AMD EPYC).", "Our DFT code, r²SCAN+rVV10 single point, 3 runs (9 atoms): from 9 s (32 k-points) to 19 s (192 k-points) on 4 vCPUs (Intel Xeon), summing to 44 s.", "Our DFT code, r²SCAN+rVV10 relaxation (9 atoms, 45 k-points, 6 steps): 23 s on 4 vCPUs (Intel Xeon).", "Our DFT code, r²SCAN+rVV10 single point with band energies (9 atoms, 45 k-points, bands at 72 k-points): 8 s on 16 vCPUs (Intel Xeon).", "Our DFT code, r²SCAN+rVV10 single point with band energies, 2 runs (9 atoms, 45 k-points): 17 s (bands at 25 k-points) and 27 s (bands at 34 k-points) on 4 vCPUs (Intel Xeon).", "Our DFT code, r²SCAN+rVV10+SOC single point with band energies (9 atoms, 32 k-points, bands at 10 k-points): 16 s on 16 vCPUs (Intel Xeon).", "Together these used 15 vCPU-minutes."]}}